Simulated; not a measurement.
{"formula": "ThWB4", "space_group": "Cmmm", "property": "optical response and colour of a metal", "method": {"name": "r²SCAN", "program": "dft", "known_error": "In our tests on 21 metals, its reflectance near 633 nm missed the measured one by 4 percentage points in the median, but by 19 to 28 in copper, TiN and AuAl₂, and in an earlier test by 38 in VN."}, "notes": ["The spectrum is that of independent particles, without local fields or spin–orbit coupling. The free electrons' damping isn't calculated, but taken as 0.1 eV. The transitions between bands are smeared by 0.1 eV, and their lifetimes, which would smooth peaks and dips, are left out.", "A reflectance is a flat surface's at normal incidence, and the colour is that of its mirror reflection in daylight. They and ε are means over polarisations. The film is free-standing and has that mean ε, and the sunlight is AM1.5G. The sphere is far smaller than the wavelength, and a value for a range is a mean over photon energy.", "The lowest plasmon is taken as the first energy at which ε₁ rises through zero with an ε₂ under 2, or under 5 if that zero is sharp. The strongest peak of energy loss can lie far higher. Over 8 eV ε₁ often grazes zero, so the plasmon can be many eV wide, and another zero could have counted. Its energy hasn't been tested against measurement."], "structure": {"cell": {"a": 7.512, "b": 9.651, "c": 3.764}, "sites": [["Th", "4i", 0, 0.1979, 0], ["W", "4g", 0.329, 0, 0], ["B", "4h", 0.1292, 0, 0.5], ["B", "4j", 0, 0.4101, 0.5], ["B", "8q", 0.2203, 0.3439, 0.5]], "relaxed_in": "r²SCAN", "starting_structure": "a calculated one from the Materials Project"}, "values": {"unscreened_plasma_energy_of_free_electrons_eV": 3.09, "least_unscreened_plasma_energy_over_polarisations_eV": 2.35, "polarisation_of_plasmon_and_onset": "along c", "lowest_plasmon_eV": 18.04, "interband_onset_eV": null, "reflectance_percent": {"450 nm": 42, "550 nm": 44, "633 nm": 45, "650 nm": 45}, "permittivity_at_633_nm": {"ε1": 9.0, "ε2": 16}, "interband_ε2": {"0.5 eV": 38, "0.75 eV": 24, "1 eV": 16, "1.25 eV": 18, "1.5 eV": 22, "2 eV": 16, "3 eV": 14, "5 eV": 13}, "colour_CIELAB": {"L*": 73, "a*": 0, "b*": 2, "C*": 2}, "sunlight_absorbed_by_an_opaque_piece_percent": 52, "daylight_through_a_10_nm_film_percent": 28, "width_of_hyperbolic_range_eV": 0.0, "absorption_of_a_small_sphere_in_water_um2_per_um3": {"400 to 700 nm": 11, "700 to 1350 nm": 5.3}, "mean_interband_ε2_from_800_to_2500_nm": 21}, "ground_state": {"method": "r²SCAN", "program": "dft", "energy_above_hull_meV_per_atom": 0, "magnetic_order": "none"}, "notes_on_the_results": {"notes": ["The free electrons' plasma energy is 3.09 eV (2.9 along a, 2.3 along b and 3.8 along c). The plasmon is given for light polarised along c, where the crystal conducts best. That polarisation's ε₁ first rises through zero at 1.11 eV, but with an ε₂ of 8.2 that is too damped to count as a plasmon. The lowest zero that is sharp, or has little loss, is the plasmon at 18.04 eV.", "Up to 8 eV, the mean ε₂ of the transitions between bands has a local peak of 22 at 1.5 eV. For light polarised along c, the ε₂ of the transitions between bands is already over 1 at 0.3 eV, the lowest energy that is looked at, so no onset is given. A clear window, in which it stays under 1 just above the plasmon, is looked for only where the plasmon lies under 5 eV.", "At 633 nm, depending on the polarisation, it reflects 48% along a, 47% along b and 42% along c, a contrast of 6 points.", "Between 0.5 and 5 eV, a small sphere of it in water absorbs with its most prominent peak at 1.09 eV, where its cross-section for each volume is 6.2 μm² per μm³ and ε is −1.1 + 8.6i for the polarisation that absorbs most. By 5 eV that cross-section has risen further, to 37. The sphere's plasmon needs ε₁ near −3.5 and a small ε₂.", "From 4.82 eV to 8 eV, the highest that is looked at, ε₁ is negative for one polarisation and positive for another, and that is the widest of several such stretches. But to count as hyperbolic it has to be larger in size than ε₂ in both, and no such range is 0.05 eV wide. Within that stretch it comes nearest at 5.08 eV, where ε is −0.86 + 12i along a, −3.0 + 12i along b and 3.7 + 12i along c."]}, "run_times": {"this_property": ["r²SCAN single point with independent-particle optics (12 atoms, 432 k-points, 79 empty bands): 14 min on 4 vCPUs (AMD EPYC)."]}}